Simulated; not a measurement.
{"formula": "NaLiPaTe3", "space_group": "Cmcm", "property": "magnetic ground state among collinear orders", "method": {"name": "r²SCAN+rVV10", "program": "dft", "known_error": "On compounds of Ce, Yb and the actinides in our tests, it told rightly whether a magnet has a net moment or is an antiferromagnet in 29 of 41, and gave moments to 30 of 43 that have no magnetic order. Its competing phases and elements may have used any of our builds. Put on one zero, their energies agreed within 0.13 meV per atom in nine of ten, but about one magnetic run in fifty ended in another state."}, "notes": ["The moments are spins alone, and a site's is that within a sphere whose radius is about 0.4 of its atom's shortest bond.", "The values with spin–orbit coupling rest on a further run, with no atom moved and the spins started along c. All the others leave it out.", "Few compounds of Pa have been made, so a missing competing phase is likelier than usual.", "A partly filled 5f shell has several states in r²SCAN, and a calculation can end in one that is up to 0.1 eV per atom above the lowest, with another gap and another ranking of the magnetic orders.", "The moments on protactinium are the spins alone, without the orbital moment, which opposes the spin and is usually as large or larger. The real moments on protactinium, and their order, may be quite different, or they may vanish.", "The fillings of the 5f orbitals in these states weren't compared, so some of the difference between them may not be a coupling of the spins.", "With moments on an open 5f shell, the gap in r²SCAN+rVV10 was typically one to two thirds of HSE06's in our tests, both without spin–orbit coupling, which may narrow them.", "With spin–orbit coupling a gap in r²SCAN+rVV10 is usually too narrow, so it needn't be nearer the real one than the gap without."], "caution": "Some of these results are doubtful; see the notes after them.", "values": {"magnetic_order": "antiferromagnetic", "kind_of_order_is_decided_in_this_method": true, "net_moment_μB_per_formula_unit": 0.0, "site_moments_μB": {"Pa": [1.07, -1.07]}, "with_spin_orbit": {"sizes_of_spin_moments_μB": {"Pa": 0.98}}, "without_it_on_the_same_k_points": {"sizes_of_spin_moments_μB": {"Pa": 1.07}}, "list_of_orders": [{"order": "the ground state's order (spins opposed in all of the Pa–Pa pairs at 4.37 Å, all at 5.80 Å and half at 7.52 Å)", "energy_meV_per_magnetic_atom": -148}, {"order": "spins opposed in all of the Pa–Pa pairs at 4.37 Å, half at 5.80 Å and half at 7.52 Å", "energy_meV_per_magnetic_atom": -147}, {"order": "spins opposed in all of the Pa–Pa pairs at 4.37 Å, none at 5.80 Å and half at 7.52 Å", "energy_meV_per_magnetic_atom": -146}, {"order": "spins opposed in none of the Pa–Pa pairs at 4.37 Å, all at 5.80 Å and none at 7.52 Å", "energy_meV_per_magnetic_atom": -71}, {"order": "parallel spins", "energy_meV_per_magnetic_atom": 0}]}, "structure": {"cell": {"a": 4.453, "b": 14.278, "c": 11.619}, "sites": [["Na", "4c", 0, 0.2462, 0.25], ["Li", "4c", 0, 0.5225, 0.25], ["Pa", "4a", 0, 0, 0], ["Te", "4c", 0, 0.9146, 0.25], ["Te", "8f", 0, 0.3609, 0.5659]], "relaxed_in": "r²SCAN+rVV10", "starting_structure": "a calculated one from the Open Quantum Materials Database"}, "ground_state": {"method": "r²SCAN+rVV10", "program": "dft", "energy_above_hull_meV_per_atom": 42}, "notes_on_the_results": {"notes": ["By their coarse meshes of k-points, the list's energies can be several meV off.", "Spins are opposed in all of the Pa–Pa pairs at 4.45 Å and in all at 5.81 Å. The spins form alternating (112) layers, 3.4 Å apart.", "This is the lowest state found from ten collinear starts. The list's distances and energies, per Pa, are from rougher runs with fewer k-points, on the structure relaxed from parallel spins. With the two compared states relaxed and with the full k-points, this state lies 161 meV per Pa below parallel spins. The list leaves out further states, from −12.2 up. In the list, the states at −71 and 0 are metals.", "The ground state's band edges weren't searched for again with spin–orbit coupling, so its gap with that may be too wide."]}}